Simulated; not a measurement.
{"material": "amorphous Fe₆₈B₁₆Nb₁₆", "nominal_atomic_percent": {"B": 16.0, "Fe": 68.0, "Nb": 16.0}, "how_its_cells_were_made": "The learned potential PET-OMat-S 1.0 cooled 4 melts of about 100 atoms (starting temperature 2900 to 3400 K) at 80 to 92 K/ps, with its pressure corrected to DFT's, to 45% of their starting temperature, and then to 300 K in a few ps. VASP, in r²SCAN at one k-point, with collinear spin from a ferromagnetic start, then relaxed each glass's atoms and volume at 0 K. So fast a quench leaves more disorder than a real glass has, and the composition may really crystallise or unmix.", "cell": "Number 3 of 4. One cell's values scatter about the glass's.", "atoms_in_the_cell": {"B": 16, "Fe": 68, "Nb": 16}, "structure": {"method": "A learned potential's quench, relaxed in r²SCAN by VASP.", "cubic_cell_side_angstrom": 10.571, "positions_angstrom": {"B": [[0.61, 9.08, 5.6], [1.57, 6.25, 3.69], [4.31, 4.28, 3.73], [2.76, 4.65, 4.72], [7.09, 9.69, 5.41], [8.31, 9.55, 4.19], [9.26, 5.41, 5.67], [3.65, 0.1, 5.61], [8.69, 2.84, 9.26], [5.22, 1.45, 7.5], [7.35, 6.86, 10.12], [8.48, 8.0, 0.46], [5.12, 4.1, 9.37], [5.54, 7.59, 3.64], [0.61, 6.29, 8.75], [5.88, 0.85, 2.15]], "Fe": [[9.07, 3.0, 2.92], [1.94, 8.4, 3.82], [0.01, 7.82, 7.35], [2.49, 6.53, 1.82], [2.25, 3.98, 6.56], [4.18, 7.73, 7.77], [6.06, 5.61, 3.73], [8.13, 0.9, 5.01], [0.52, 4.83, 4.73], [10.28, 9.9, 3.74], [5.94, 0.18, 9.34], [6.44, 8.57, 6.99], [1.93, 10.49, 2.21], [7.17, 5.0, 5.66], [1.92, 3.19, 9.13], [8.87, 1.7, 7.41], [0.3, 4.99, 2.32], [4.68, 5.15, 1.91], [8.36, 0.63, 9.36], [3.61, 7.13, 10.42], [8.18, 0.48, 2.69], [6.99, 9.71, 0.84], [4.66, 4.69, 5.74], [7.55, 4.49, 9.95], [3.36, 9.7, 9.34], [4.52, 0.12, 0.73], [6.61, 2.59, 8.71], [1.97, 0.86, 10.49], [9.51, 3.66, 0.73], [4.36, 3.32, 7.63], [9.05, 6.32, 8.9], [5.52, 3.1, 0.57], [3.34, 4.3, 0.19], [1.28, 3.0, 1.05], [10.31, 7.22, 4.84], [7.05, 0.34, 7.23], [10.45, 1.38, 2.04], [7.36, 7.74, 4.59], [7.12, 4.45, 1.75], [10.32, 4.31, 9.23], [0.21, 5.3, 7.04], [4.12, 1.9, 9.53], [4.29, 8.81, 4.96], [1.98, 7.81, 8.76], [1.85, 8.83, 0.42], [1.15, 5.63, 0.1], [6.69, 7.15, 1.69], [1.93, 0.05, 4.63], [8.33, 6.93, 6.62], [8.97, 6.03, 0.81], [2.35, 9.28, 6.66], [5.35, 6.85, 5.81], [4.14, 0.23, 3.45], [2.44, 4.34, 2.75], [8.47, 4.25, 7.59], [3.75, 6.48, 3.85], [4.61, 10.06, 7.39], [5.54, 5.81, 10.46], [8.52, 8.42, 2.56], [5.63, 0.54, 5.36], [9.08, 9.34, 6.17], [0.03, 0.69, 5.98], [6.48, 2.77, 6.28], [0.39, 2.75, 7.24], [5.66, 8.32, 9.74], [10.48, 7.82, 9.97], [6.33, 9.61, 3.31], [10.41, 1.77, 9.83]], "Nb": [[3.11, 5.45, 8.45], [7.65, 1.88, 0.71], [8.61, 5.6, 3.43], [1.15, 2.44, 4.22], [6.32, 2.79, 3.55], [2.56, 1.23, 7.37], [0.17, 7.59, 2.06], [9.8, 10.03, 0.66], [6.26, 5.75, 8.01], [9.07, 3.16, 5.33], [0.27, 10.23, 8.35], [2.34, 6.75, 5.96], [3.66, 2.26, 1.97], [4.19, 8.47, 1.97], [8.21, 8.76, 8.82], [3.79, 2.39, 5.04]]}}, "density": {"method": "The volume that VASP's r²SCAN gave after the learned potential's quench.", "known_error": "Against 31 measured amorphous metals it was 3% high on average, and its root-mean-square error in a change was 9%.", "g_per_cm3": 7.67}}